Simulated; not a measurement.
{"formula": "Ca2Pt6Sb", "space_group": "C2/m", "property": "relaxed structure and formation energy", "method": {"name": "r²SCAN", "program": "our DFT code", "known_error": "On alloys and other crystals with few anions or none in our tests, it missed measured formation enthalpies by 0.05 eV per atom and volumes by 1.5% on average. Its competing phases and elements may have used any of our builds. Put on one zero, their energies agreed within 0.13 meV per atom in nine of ten, but about one magnetic run in fifty ended in another state."}, "notes": ["A learned potential took the relaxation's first steps, and DFT finished it. No distortion of lower symmetry was looked for, except any that an order of spins or orbitals brings, so the crystal may be unstable against one.", "The values with spin–orbit coupling rest on a further run, with no atom moved. All the others leave it out. In our tests on six compounds, our DFT code and VASP differed by 0.01 eV per atom on average in the coupling's effect on the formation energy.", "The hull is built from a list of measured and predicted phases of these elements, in the same method. Most of those were relaxed by a learned potential and then loosely by DFT, which in a few left the potential's cell as it was.", "In our tests the cohesive energies of 22 transition metals missed by 0.4 eV per atom on average, and a compound carries its elements' errors in proportion.", "The states at the Fermi level are averaged over about 0.1 eV.", "A label such as Pt1 counts that element's sites, in the structure's order.", "The formation energy is relative to fcc Ca, fcc Pt and rhombohedral Sb.", "Our list of phases has no other structure of this formula, so none was compared."], "values": {"formation_energy_eV_per_atom": -0.762, "energy_above_hull_meV_per_atom": 46, "cohesive_energy_eV_per_atom": 5.3, "band_gap_eV": 0.0, "states_at_fermi_level_per_eV_per_atom": 0.5, "unenhanced_sommerfeld_coefficient_mJ_per_K2_per_mol_of_atoms": 1.18, "density_g_per_cm3": 13.32, "volume_Å3_per_atom": 19.01, "magnetic_order": "none", "formation_energy_with_spin_orbit_eV_per_atom": -0.721, "band_gap_with_spin_orbit_eV": 0.0, "states_at_fermi_level_with_spin_orbit_per_eV_per_atom": 0.54, "dimensions_of_bonding": 3, "is_polar": false, "nearest_neighbours_Å": {"Pt–Sb": 2.59, "Ca–Pt": 2.99}, "neighbours": {"Ca": "11 Pt at 2.99 to 3.69 Å, 3 Sb (2 at 3.37 and 1 at 3.38 Å) and 3 Ca (1 at 3.70 and 2 at 3.74 Å)", "Pt1": "1 Sb at 2.59 Å, 7 Pt at 2.71 to 2.91 Å and 3 Ca (2 at 3.02 and 1 at 3.35 Å)", "Pt2": "1 Sb at 2.62 Å, 6 Pt at 2.70 to 2.93 Å and 4 Ca (3 at 2.99 to 3.28 and 1 at 3.69 Å)", "Sb": "6 Pt (2 at 2.59 and 4 at 2.62 Å) and 6 Ca (4 at 3.37 and 2 at 3.38 Å) [icosahedron]"}, "lowest_mixture_of_other_formulas": [{"formula": "CaPt3", "space_group": "R-3m", "share_of_atoms": 0.667, "formation_energy_eV_per_atom": -0.824, "structure_is_by_analogy": true}, {"formula": "CaPt2", "space_group": "Fd-3m", "share_of_atoms": 0.167, "formation_energy_eV_per_atom": -1.024, "structure_is_from": "the Materials Project"}, {"formula": "PtSb2", "space_group": "Pa-3", "share_of_atoms": 0.167, "formation_energy_eV_per_atom": -0.53, "structure_is_from": "the Materials Project"}], "energy_above_that_mixture_meV_per_atom": 46}, "structure": {"cell": {"a": 9.724, "b": 5.634, "c": 6.426, "beta": 103.63}, "sites": [["Ca", "4i", 0.3577, 0, 0.1469], ["Pt", "4i", 0.1172, 0, 0.6781], ["Pt", "8j", 0.1405, 0.2604, 0.3184], ["Sb", "2a", 0, 0, 0]], "relaxed_in": "r²SCAN", "before_relaxation": {"source": "a calculated one from the Alexandria database", "space_group": "C2/m", "cell": {"a": 9.851, "b": 5.695, "c": 6.431, "beta": 103.9}, "sites": [["Ca", "4i", 0.3574, 0, 0.1499], ["Pt", "4i", 0.1179, 0, 0.6786], ["Pt", "8j", 0.1399, 0.2623, 0.3182], ["Sb", "2a", 0, 0, 0]]}}, "notes_on_the_results": {"notes": ["No lower state came from starting with parallel spins."]}, "run_times": {"relaxation_and_ground_state": ["The learned potential PET-MAD, first guess at the structure, which DFT may not use (9 atoms): 15 s on 4 vCPUs (AMD EPYC).", "Our DFT code, r²SCAN single point, 2 runs (9 atoms): 12 s (192 k-points, light settings) and 14 s (48 k-points, spin-polarised) on 4 vCPUs (AMD EPYC).", "Our DFT code, r²SCAN single point, 3 runs (9 atoms): from 8 s (192 k-points, spin-polarised, light settings) to 10 s (540 k-points) on 16 vCPUs (AMD EPYC), summing to 26 s.", "Our DFT code, r²SCAN relaxation (9 atoms, 245 k-points, 5 steps): 13 s on 16 vCPUs (AMD EPYC).", "Our DFT code, r²SCAN single point with band energies (9 atoms, 288 k-points, bands at 388 k-points): 17 s on 16 vCPUs (AMD EPYC).", "Our DFT code, r²SCAN single point with density of states (9 atoms, 100 k-points, 800-point k-mesh for the density of states): 15 s on 16 vCPUs (AMD EPYC).", "Our DFT code, r²SCAN+SOC single point with density of states (9 atoms, 100 k-points, 800-point k-mesh for the density of states): 44 s on 16 vCPUs (AMD EPYC).", "Together these used 33 vCPU-minutes."]}}